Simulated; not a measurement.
{"formula": "Ag3HgF7", "space_group": "Cm", "property": "relaxed structure and formation energy", "method": {"name": "r²SCAN", "program": "dft", "known_error": "On oxides and halides in our tests, it missed measured formation enthalpies by 0.07 eV per atom and volumes by 1% on average. Its competing phases and elements may have used any of our builds. Put on one zero, their energies agreed within 0.13 meV per atom in nine of ten, but about one magnetic run in fifty ended in another state."}, "notes": ["DFT took every step of the relaxation. No distortion of lower symmetry was looked for, except any that an order of spins or orbitals brings, so the crystal may be unstable against one.", "The values with spin–orbit coupling rest on a further run, with no atom moved and the spins started along c. All the others leave it out.", "The hull is built from a list of measured and predicted phases of these elements, in the same method. Most of those were relaxed by a learned potential and then loosely by DFT, which in a few left the potential's cell as it was.", "In our tests the cohesive energies of 22 transition metals missed by 0.4 eV per atom on average, and a compound carries its elements' errors in proportion.", "A label such as Ag1 counts that element's sites, in the structure's order.", "The formation energy is relative to fcc Ag, solid Hg and F₂ molecules.", "r²SCAN can choose the wrong magnetic order, or give one to a crystal that really has none."], "caution": "Some of these results are doubtful; see the notes after them.", "values": {"formation_energy_eV_per_atom": -1.337, "energy_above_hull_meV_per_atom": 45, "cohesive_energy_eV_per_atom": 2.72, "band_gap_eV": 0.05, "gap_is_direct": false, "least_direct_gap_eV": 0.09, "density_g_per_cm3": 6.53, "volume_Å3_per_atom": 15.2, "magnetic_order": "ferrimagnetic", "kind_of_order_is_decided_in_this_method": true, "net_moment_μB_per_formula_unit": 0.0, "formation_energy_with_spin_orbit_eV_per_atom": -1.334, "band_gap_with_spin_orbit_eV": 0.0, "dimensions_of_bonding": 3, "is_polar": true, "nearest_neighbours_Å": {"Hg–F": 2.09, "Ag–F": 2.1}, "neighbours": {"Ag1": "7 F (4 at 2.10 to 2.12 and 3 at 2.58 to 2.77 Å)", "Ag2": "7 F at 2.18 to 2.78 Å", "Hg": "7 F (2 at 2.09 to 2.13 and 5 at 2.52 to 2.58 Å, the nearest two 163° apart)", "F1": "1 Hg at 2.09 Å and 3 Ag (2 at 2.55 and 1 at 2.58 Å)", "F2 and F4": "3 Ag (2 at 2.12 to 2.23 and 1 at 2.77 to 2.78 Å, the nearest two 118 to 134° apart) and 1 Hg at 2.52 to 2.58 Å", "F3": "1 Hg at 2.13 Å and 3 Ag (2 at 2.30 and 1 at 2.66 Å)", "F5": "3 Ag (1 at 2.10, 1 at 2.19 and 1 at 2.71 Å, the nearest two 120° apart) and 1 Hg at 2.55 Å"}, "shortest_distances_of_other_pairs_Å": {"Ag–Ag": 3.53, "Ag–Hg": 3.72}, "lowest_mixture_of_other_formulas": [{"formula": "AgHgF4", "space_group": "I4/mcm", "share_of_atoms": 0.545, "formation_energy_eV_per_atom": -1.477, "structure_is_from": "Alexandria"}, {"formula": "Ag3F4", "space_group": "I-42d", "share_of_atoms": 0.318, "formation_energy_eV_per_atom": -1.241, "structure_is_by_analogy": true}, {"formula": "AgF2", "space_group": "Pbca", "share_of_atoms": 0.136, "formation_energy_eV_per_atom": -1.328, "structure_is_from": "the Materials Project"}], "energy_above_that_mixture_meV_per_atom": 45}, "structure": {"cell": {"a": 8.324, "b": 7.543, "c": 6.554, "beta": 125.65}, "sites": [["Ag", "2a", 0, 0, 0], ["Ag", "4b", 0.013, 0.234, 0.51], ["Hg", "2a", 0.523, 0, -0.0046], ["F", "2a", 0.2227, 0, 0.8451], ["F", "2a", 0.5911, 0, 0.6684], ["F", "2a", 0.837, 0, 0.249], ["F", "4b", 0.1082, 0.214, 0.2563], ["F", "4b", 0.4056, 0.2884, 0.7454]], "relaxed_in": "r²SCAN", "before_relaxation": {"source": "a calculated one from the Alexandria database", "space_group": "Cm", "cell": {"a": 9.107, "b": 7.706, "c": 6.856, "beta": 129.92}, "sites": [["Ag", "2a", 0, 0, 0], ["Ag", "4b", 0.0153, 0.2387, 0.5466], ["Hg", "2a", 0.5164, 0, 0.085], ["F", "2a", 0.2122, 0, 0.8828], ["F", "2a", 0.6174, 0, 0.618], ["F", "2a", 0.8318, 0, 0.3713], ["F", "4b", 0.0474, 0.2033, 0.269], ["F", "4b", 0.4573, 0.2349, 0.8031]]}}, "notes_on_the_results": {"notes": ["The crystal's relaxation moved far from the starting structure.", "Through its 7 F, each Ag shares edges with 6 Ag and 3 Hg, and corners with 2 Ag and 1 Hg. Through its 7 F, Hg shares edges with 9 Ag, and corners with 3 Ag.", "Against the structure on which the magnetic orders were first compared, the lowest one's relaxation shifts atoms by up to 0.07 Å.", "The band gap is indirect, from a point near k = (0.01, 0.4, 0.49) to the zone-boundary point k = (0, 1, 0). Both edges of the gap belong to the spin of the positive moments. The least direct gap within one spin lies at a point near k = (0.01, 0.41, −0.5). Here k is in the reciprocal axes of the conventional cell.", "With spin–orbit coupling any gap is at most 0.05 eV.", "Without a U, the gap in r²SCAN of a compound with moments on an open d shell can be several times too narrow."]}, "run_times": {"relaxation_and_ground_state": ["The learned potential PET-MAD, first guess at the structure, which DFT may not use (11 atoms): 13 s on 4 vCPUs (AMD EPYC).", "r²SCAN single point, 4 runs (11 atoms): from 16 s (60 k-points, spin-polarised) to 24 s (180 k-points, light settings) on 4 vCPUs (Intel Xeon), summing to 82 s.", "r²SCAN single point, 36 runs (spin-polarised): from 5 s (11 atoms, 180 k-points, light settings) to 78 s (44 atoms, 48 k-points, light settings) on 16 vCPUs, summing to 13 min.", "r²SCAN relaxation, 11 runs (spin-polarised): from 21 s (11 atoms, 5×5×5 k-mesh, 6 steps) to 1.8 min (11 atoms, 245 k-points, 9 steps) on 16 vCPUs, summing to 9.6 min.", "r²SCAN single point with band energies, 4 runs (11 atoms, spin-polarised): from 29 s (175 k-points, bands at 22 k-points) to 1.7 min (576 k-points, bands at 383 k-points) on 16 vCPUs (Intel Xeon), summing to 4.4 min.", "r²SCAN+SOC single point with band energies (11 atoms, 175 k-points, bands at 22 k-points): 49 s on 16 vCPUs (Intel Xeon).", "Together these used 7.6 vCPU-hours."]}}